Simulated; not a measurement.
{"formula": "LuBi(BO3)2", "space_group": "R-3", "property": "point defect", "of": {"defect": "interstitial O"}, "method": {"name": "r²SCAN supercell at one k-point, searched from several starting structures in PBEsol, corrected for its size, and set against HSE06's band edges", "program": "VASP 6.6.1, with our DFT code for the band edges and the permittivity, and pydefect 0.10.1 for the correction"}, "notes": ["Charges from 0 to −2 were calculated, in a supercell of 60 atoms whose images lie 9.5 Å apart. There, at one mean-value k-point, away from Γ, VASP relaxed nine defect structures with PBEsol, and then, with r²SCAN, the best at each charge that the defect held. A relaxation stops, often at its first step in the second functional, once it is predicted to gain under 4 meV more in the first or 8 meV in the second, and that gain is counted. One that runs out of steps may have up to 50 meV left. The size correction (after Kumagai and Oba) uses a static permittivity of 17.0 to 19.6 by axis.", "The band edges are HSE06's, by our DFT code, 5.2 eV apart. Aligned by the mean electrostatic potential, HSE06's valence-band top lies 0.61 eV below r²SCAN's, and its conduction-band bottom 0.27 eV above r²SCAN's, whose gap is 4.37 eV with the supercell's settings. These values leave out spin–orbit coupling, which narrows the ground state's gap by 0.92 eV. Unless it is said below, a deep level stays put while those edges move, so its depth changes by that edge's shift.", "Only its likeliest places were calculated, so a lower one may have been missed. Only the nearest neighbours are listed, so longer bonds may be left out.", "The remaining notes are on the crystal's structure and ground state.", "With spin–orbit coupling a gap in r²SCAN is usually too narrow, so it needn't be nearer the real one than the gap without."], "caution": "Some of these results are doubtful; see the notes after them.", "values": {"stable_charges": null, "transition_levels": null, "formation_energy_with_fermi_level_at_valence_band_top_eV": null, "formation_energy_with_fermi_level_in_mid_gap_eV": null}, "structure": {"cell": {"a": 5.025, "c": 16.617}, "sites": [["Lu", "3a", 0, 0, 0], ["Bi", "3b", 0, 0, 0.5], ["B", "6c", 0, 0, 0.2528], ["O", "18f", 0.0215, 0.2844, 0.7473]], "relaxed_in": "r²SCAN", "starting_structure": "a calculated one, made by putting other elements into a structure from the Materials Project or the Crystallography Open Database and relaxing it with the learned potential PET-OMat"}, "ground_state": {"method": "r²SCAN", "program": "our DFT code", "energy_above_hull_meV_per_atom": 11, "magnetic_order": "none"}, "notes_on_the_results": {"notes": ["The defect's levels aren't settled, since at a charge of −1 a run didn't finish or didn't settle.", "The study goes on without counting those runs of the defect, so none of the numbers below is settled. As the Fermi level rises through the gap, the defect's charge goes from 0 to −1, then −2. (0/−1) isn't settled: it comes out 1.06 eV above the valence-band top and 4.19 eV below the conduction-band bottom, but would move towards the trapped hole's level by as much as that one is too deep. The crossing (0/−2) doesn't depend on that, and lies 1.19 eV above the valence-band top. (−1/−2) lies 1.33 eV above the valence-band top and 3.92 eV below the conduction-band bottom: its hole traps itself on a pair of O that were 2.33 Å apart. That comes from the closed shell's own orbital, counted from the band edge, which avoids the self-interaction that spreads such a carrier. This level moves with that edge, so HSE06's shift is no part of its depth.", "At a charge of −2, it has 1 B at 1.49 Å and 1 Bi at 2.31 Å, and one O atom has moved 0.8 Å away from it. At a charge of 0, it has 1 O at 1.46 Å. At a charge of −1 the defect has the trapped hole. It is shared by two O, which close from 2.33 to 2.09 Å and hold 44% and 39% of its orbital.", "Formation energy, not settled: −0.06 eV with the Fermi level in mid-gap (2.80 eV at the valence-band top and −5.30 eV at the conduction-band bottom), under the conditions of growth that favour the defect most, with a chemical potential, counted from the element at 0 K, of −1.10 eV for O, in equilibrium with O₂ gas at 1000 K and 1 bar. Under the conditions that favour it least, it costs 1.10 eV more. Where the energy is below zero, the defect would form until it had moved the Fermi level. These energies put the crystal 11 meV per atom above its competing phases of other formulas, which is within the functional's error, so it is taken as level with them, which narrows the chemical potentials' range or fixes them.", "At a charge of −1 the defect can capture an electron from the conduction-band bottom, which frees 3.92 eV. Its luminescence isn't settled, since its levels aren't, so these numbers are only for information. The atoms then move, by 5.2 amu^½ Å in mass-weighted distance, and give 1.64 eV to phonons, so the emission peaks at 2.28 eV. Of that relaxation, 0.45 eV is the correction for the cell's size, mostly for the ions' polarisation beyond it. The motion and its forces are only those within the cell. By the forces that set off that motion, the phonons' mean energy is 68 meV, and so the Huang–Rhys factor is 24. That makes the band 0.79 eV wide at half its height in the cold, and 0.85 eV at 300 K. The two states' parabolas cross 0.79 eV up, which is the classical barrier to capture without light. Any error in HSE06's gap passes into these energies.", "At a charge of −1 at least one starting structure didn't settle, or rearranged the whole cell, and is left out. No run was made at a positive charge, since the search stops where PBEsol shows no level of the defect's own for more holes, so such a state isn't ruled out.", "The remaining notes are on the crystal's structure and ground state.", "Without spin–orbit coupling, a wide gap in r²SCAN of an oxide of Bi is typically within about 10% of the measured edge of absorption."], "on_the_method": {"known_error": "This sort of defect wasn't checked systematically, but donors' levels deeper than 0.1 eV were 0.4 eV from measured ones on average, and anion vacancies' 0.6 eV; formation energies were 0.5 eV off for Schottky and Frenkel pairs, nearly all in halides, and a like calculation of neutral oxygen vacancies was 0.8 eV off."}}, "run_times": {"this_property": ["Our DFT code, r²SCAN single point (10 atoms, 81 k-points): 4 s on 4 vCPUs (Intel Xeon).", "Our DFT code, HSE06 single point with band energies (10 atoms, 50 k-points, bands at 2 k-points): 34 s on 16 vCPUs (Intel Xeon).", "Our DFT code, r²SCAN single point with band energies (10 atoms, 196 k-points, bands at 4 k-points): 22 s on 4 vCPUs (Intel Xeon).", "Our DFT code, r²SCAN DFPT Γ-point phonons, permittivity and Born charges with their ground state (10 atoms, 81 k-points, further k-points of its own for the field's response): 17 s on 16 vCPUs (Intel Xeon).", "pydefect, finite-size charge corrections, 14 runs: 2 to 4 s each on 4 vCPUs, summing to 39 s.", "Its runs, timed or not, include those on the perfect crystal, and any on an element, but not those behind its hull of competing phases."]}}